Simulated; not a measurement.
{"formula": "AuSbTe2", "space_group": "R-3m", "property": "Bader charges", "method": {"name": "r²SCAN+rVV10, with Bader's analysis of the density", "program": "our DFT code", "known_error": "In our tests on over 100 crystals, our DFT code's and VASP's mean charges of an element differed by 0.01 e in the median, and by about 0.3 e at most, in perchlorates, where our DFT code's match a calculation with all the electrons."}, "notes": ["A Bader charge is not an oxidation state: in a salt it's usually smaller, and in an alloy it also counts how the atoms share the space.", "Our own script averages the atoms' charges, and gives any maximum of the density on a bond between two like atoms of a non-metal or metalloid to those atoms.", "Electrons between the atoms, as in an electride, count as an atom's unless the density has a maximum there.", "The values leave out spin–orbit coupling."], "structure": {"cell": {"a": 4.253, "c": 20.573}, "sites": [["Au", "3a", 0, 0, 0], ["Sb", "3b", 0, 0, 0.5], ["Te", "6c", 0, 0, 0.2569]], "relaxed_in": "r²SCAN+rVV10", "starting_structure": "a calculated one from the Alexandria database"}, "values": {"mean_charges_e": {"Au": -0.24, "Sb": 0.41, "Te": -0.09}, "mean_basin_volumes_Å3": {"Au": 23.5, "Sb": 26.3, "Te": 28.8}}, "ground_state": {"method": "r²SCAN+rVV10", "program": "our DFT code", "energy_above_hull_meV_per_atom": 64, "magnetic_order": "none"}, "run_times": {"this_property": ["Our DFT code, r²SCAN+rVV10 single point with Bader charges (4 atoms, 2,048 k-points): 23 s on 4 vCPUs (AMD EPYC)."]}}